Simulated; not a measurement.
{"formula": "Pd3In2Bi2", "space_group": "R-3m", "property": "band gap", "method": {"name": "HSE06, without phonons or spin–orbit coupling, but for the values that name the coupling", "program": "dft", "known_error": "In our tests HSE06 closed several narrow gaps, of up to 0.3 eV, and an optical one of 0.75 eV. A zero can also be false where the real crystal has a lower symmetry."}, "structure": {"cell": {"a": 4.545, "c": 25.338}, "sites": [["Pd", "3a", 0, 0, 0], ["Pd", "6c", 0, 0, 0.2615], ["In", "6c", 0, 0, 0.3736], ["Bi", "6c", 0, 0, 0.1196]], "relaxed_in": "r²SCAN+rVV10", "starting_structure": "a calculated one from the Alexandria database"}, "values": {"band_gap_eV": 0.0, "band_gap_with_spin_orbit_eV": 0.0}, "ground_state": {"method": "r²SCAN+rVV10", "program": "dft", "energy_above_hull_meV_per_atom": 54, "band_gap_eV": 0.0, "band_gap_with_spin_orbit_eV": 0.0, "magnetic_order": "none"}, "notes_on_the_results": {"notes": ["When HSE06 is made self-consistent with spin–orbit coupling, there is still no gap."]}, "run_times": {"this_property": ["HSE06 single point with band energies (7 atoms, 108 k-points, bands at 7 k-points): 28 s on 16 vCPUs (AMD EPYC).", "r²SCAN+SOC single point with band energies (7 atoms, 242 k-points, with a search for the band edges over many further k-points): 21 s on 16 vCPUs (AMD EPYC).", "HSE06+SOC single point with band energies (7 atoms, 108 k-points, bands at 3 k-points): 3.4 min on 16 vCPUs (AMD EPYC).", "r²SCAN single point, 2 runs (7 atoms): 5 s (64 k-points) and 16 s (722 k-points) on 4 vCPUs (AMD EPYC).", "r²SCAN single point with band energies (7 atoms, 338 k-points, bands at 156 k-points): 23 s on 4 vCPUs (AMD EPYC).", "Together these used 70 vCPU-minutes."]}}